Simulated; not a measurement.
{"formula": "Ca2Rh4SbAs3", "space_group": "P-4m2", "property": "orbital make-up of the electronic states", "method": {"name": "r²SCAN, with Löwdin's projections of the states", "program": "our DFT code", "known_error": "In our tests on 61 crystals, our DFT code and VASP agreed within 0.05 eV on a centre and 1 point on a share nine times in ten, but another choice of orbitals often changes a share by 10 to 60% of itself, and typically moves a centre by 0.1 eV, or by 0.3 for an early metal's d and 0.7 for a metal's p."}, "notes": ["Our DFT code projects the states on free atoms' orbitals, made orthogonal by Löwdin's method, and our own script averages over energy, so counts and shares are approximate.", "A shell's centre is the mean energy of the middle 80% of its filled states, over all its element's atoms, and its marks are the means around their 10% and 90% points. Its count includes its share of the bonds, so a formally empty shell has one too.", "Energies are from the Fermi level, and states are counted down to −12 eV, or −17 for Sb 5s, Sb 5p, As 4s and As 4p. A shell may have gaps between its marks, so its centre is a mean and needn't be a level. Weight in a distant band can pull a mark far out, and the centre too.", "Densities of states are of both spins, and are converged to about 5%, except beside narrow peaks and in dips. Those at the Fermi level are averaged over about 0.1 eV, so beside a steep edge they take in its tail.", "The rest of the states lies in shells that aren't named, such as most elements' outer s, or in no orbital, as between the atoms. Most metals' empty p shells aren't projected on, so their neighbours' counts and shares take in part of that weight.", "The empty d shell of Ca is projected on for the shares, and not for the counts.", "The d shell of Ca is wide enough to take in part of the neighbours' states, so its weight at the Fermi level can be too high.", "These states are calculated without spin–orbit coupling, which would split Sb 5p."], "structure": {"cell": {"a": 4.224, "c": 10.446}, "sites": [["Ca", "2g", 0, 0.5, 0.242], ["Rh", "1a", 0, 0, 0], ["Rh", "1b", 0.5, 0.5, 0], ["Rh", "2g", 0, 0.5, 0.64], ["Sb", "1c", 0.5, 0.5, 0.5], ["As", "1d", 0, 0, 0.5], ["As", "2g", 0, 0.5, 0.8702]], "relaxed_in": "r²SCAN", "starting_structure": "a calculated one from the Alexandria database"}, "values": {"filled_shells": {"Rh 4d": {"electrons_per_atom": 8.4, "centre_eV": -2.87, "lower_mark_eV": -5.1, "upper_mark_eV": -1.1}, "Sb 5s": {"electrons_per_atom": 1.6, "centre_eV": -10.21, "lower_mark_eV": -12.8, "upper_mark_eV": -3.7}, "Sb 5p": {"electrons_per_atom": 3.3, "centre_eV": -4.29, "lower_mark_eV": null, "upper_mark_eV": -0.8}, "As 4s": {"electrons_per_atom": 1.7, "centre_eV": -12.01, "lower_mark_eV": -12.9, "upper_mark_eV": -6.3}, "As 4p": {"electrons_per_atom": 3.7, "centre_eV": -4.39, "lower_mark_eV": -6.1, "upper_mark_eV": -1.0}}, "states_at_the_fermi_level_per_eV_per_atom": 0.49, "mean_states_per_eV_per_atom_in_ranges_from_the_fermi_level": {"−1.5 to 0 eV": 0.53, "−0.3 to 0 eV": 0.46, "0 to 0.3 eV": 0.62, "0 to 1.5 eV": 0.47}, "shares_at_the_fermi_level_percent": {"Rh 4d": 50, "As 4p": 22, "Ca 3d": 12, "Sb 5p": 7, "As 4s": 2, "Sb 5s": 1, "the rest": 6}, "states_at_the_fermi_level_per_eV_per_atom_of_its_element": {"Ca 3d": 0.29, "Rh 4d": 0.62, "Sb 5s": 0.068, "Sb 5p": 0.35, "As 4s": 0.038, "As 4p": 0.36}}, "ground_state": {"method": "r²SCAN", "program": "our DFT code", "energy_above_hull_meV_per_atom": 84, "magnetic_order": "none"}, "notes_on_the_results": {"notes": ["Part of Sb 5p lies far down, among the s bands, which pull its lower mark down to −7.9 eV, so that isn't given as a value.", "Within 1.5 eV of the Fermi level the density of states, per eV and atom and averaged over about 0.1 eV, is highest (0.78) at +0.30 eV. Within 1.5 eV of the Fermi level it is lowest (0.32) at +0.80 eV."]}, "run_times": {"this_property": ["Our DFT code, r²SCAN single point with density of states, 2 runs (10 atoms, 324 k-points, 1,792-point k-mesh for the density of states): 36 to 41 s each on 16 vCPUs (AMD EPYC).", "Of these, the runs added for the analysis of the shells (methods run: r²SCAN) used 11 vCPU-minutes.", "Of these, the runs added for the analysis of the Fermi level (methods run: r²SCAN) used 9.6 vCPU-minutes.", "A calculation may also rest on runs that weren't added for it."]}}